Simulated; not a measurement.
{"formula": "BaNd2ZnO5", "space_group": "I4/mcm", "property": "orbital make-up of the electronic states", "method": {"name": "r²SCAN, with Löwdin's projections of the states", "program": "our DFT code", "known_error": "In our tests on 61 crystals, our DFT code and VASP agreed within 0.05 eV on a centre and 1 point on a share nine times in ten, but another choice of orbitals often changes a share by 10 to 60% of itself, and typically moves a centre by 0.1 eV, or by 0.3 for an early metal's d and 0.7 for a metal's p."}, "notes": ["Our DFT code projects the states on free atoms' orbitals, made orthogonal by Löwdin's method, and our own script averages over energy, so counts and shares are approximate.", "A shell's centre is the mean energy of the middle 80% of its filled states, over all its element's atoms, and its marks are the means around their 10% and 90% points. Its count includes its share of the bonds, so a formally empty shell has one too.", "What a shell has below the lowest energy that is counted, as in the 2s bands of N, O and F, is left out, so its count can be short.", "In our tests against measurement (in arXiv:1505.05245 and arXiv:2007.11150), r²SCAN put the d states of Zn and Cd 1.6 to 3.2 eV too high.", "Energies are from the valence-band top, and states are counted down to −12 eV, or −17 for Ba 5p and Zn 3d. A shell may have gaps between its marks, so its centre is a mean and needn't be a level. Weight in a distant band can pull a mark far out, and the centre too.", "The shares of the highest filled and the lowest empty state are means over any states that are degenerate with them. Those within 0.3 eV can differ, since a flatter band nearby can outweigh that state.", "The rest of the states lies in shells that aren't named, such as most elements' outer s, or in no orbital, as between the atoms. Most metals' empty p shells aren't projected on, so their neighbours' counts and shares take in part of that weight.", "The empty d shell of Ba is projected on for the shares, and not for the counts.", "The d shells of Ba and Nd are wide enough to take in part of the neighbours' states, so their weight in the filled states can be too high.", "These states are calculated without spin–orbit coupling, which would split Ba 5p.", "The remaining notes are on the crystal's structure and ground state.", "Nd is calculated as trivalent, with its 4f electrons held in the core, so their moment and levels are left out. Its PAW file is pslibrary's, regenerated with an added f projector that was set by agreement with VASP.", "The gap in r²SCAN is usually too narrow, but the 4f levels that are left out, above all Pr's and Tb's, can really lie inside a wide gap, and make the real one narrower still."], "structure": {"cell": {"a": 6.771, "c": 11.561}, "sites": [["Ba", "4a", 0, 0, 0.25], ["Nd", "8h", 0.1726, 0.6726, 0], ["Zn", "4b", 0, 0.5, 0.25], ["O", "4c", 0, 0, 0], ["O", "16l", 0.1442, 0.6442, 0.3687]], "relaxed_in": "r²SCAN", "starting_structure": "a measured one from the Crystallography Open Database"}, "values": {"filled_shells": {"Ba 5p": {"electrons_per_atom": 5.9, "centre_eV": -11.07, "lower_mark_eV": -11.2, "upper_mark_eV": -10.3}, "Nd 5d": {"electrons_per_atom": 1.3, "centre_eV": -2.4, "lower_mark_eV": -4.4, "upper_mark_eV": -1.1}, "Zn 3d": {"electrons_per_atom": 9.9, "centre_eV": -4.98, "lower_mark_eV": -5.3, "upper_mark_eV": -2.3}, "O 2p": {"electrons_per_atom": 5.1, "centre_eV": -1.81, "lower_mark_eV": -4.0, "upper_mark_eV": -0.5}}, "shares_within_0.3_eV_of_the_valence_band_top_percent": {"O 2p": 89, "Zn 3d": 6, "Nd 5d": 1, "Ba 5d": 1, "the rest": 3}, "shares_within_0.3_eV_of_the_conduction_band_bottom_percent": {"Nd 5d": 72, "Ba 5d": 15, "O 2p": 6, "the rest": 8}, "shares_of_the_highest_filled_state_percent": {"O 2p": 91, "Zn 3d": 6, "the rest": 3}, "shares_of_the_lowest_empty_state_percent": {"Nd 5d": 73, "Ba 5d": 15, "O 2p": 4, "the rest": 8}}, "ground_state": {"method": "r²SCAN", "program": "our DFT code", "energy_above_hull_meV_per_atom": 0, "magnetic_order_without_4f_moments": "none"}, "notes_on_the_results": {"notes": ["The highest energy at which Ba 5p holds most of the states is −10.73 eV, and the next band begins 5.30 eV above that."]}, "run_times": {"this_property": ["Our DFT code, r²SCAN single point with density of states, 2 runs (18 atoms, 5×5×5 k-mesh, 10×10×10 k-mesh for the density of states): 25 to 42 s each on 16 vCPUs.", "Of these, the runs added for the analysis of the shells (methods run: r²SCAN) used 11 vCPU-minutes.", "Of these, the runs added for the analysis of the band edges (methods run: r²SCAN) used 6.7 vCPU-minutes.", "A calculation may also rest on runs that weren't added for it."]}}